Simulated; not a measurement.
{"material": "amorphous Al₃₈In₃₆Sn₂₆ oxide", "family": "amorphous oxide semiconductors", "design": {"base": "In", "second": "Al", "second_percent": 38, "third": "Sn", "third_percent": 26, "fourth": null, "fourth_percent": 0}, "nominal_atomic_percent": {"Al": 14.45, "In": 13.69, "O": 61.98, "Sn": 9.89}, "method": "One cell of this glass, which learned potentials quenched from the melt and DFT then relaxed. One cell's values scatter about the glass's. Springs kept the hot anions from pairing. So fast a quench leaves more disorder than a real glass has, and the composition may really crystallise or unmix. VASP then calculated the cells in r²SCAN+rVV10 at one k-point, without spin. A cell counts as relaxed if no force is over 0.15 eV/Å. A learned potential proposes how the ions follow a strain or a field, and directions in which it slides are pinned. That can leave one cell's modulus a fifth too high. The moduli are Voigt's averages, an upper bound. Neighbours are counted within 1.32 times the cation's usual distance to its three nearest anions, and their means are over the cations. The mean bond length averages each kind of bond's median. The formation energy is from the elements' crystals and molecules, whose runs had their own cutoff and k-meshes, with no correction. The electrons' responses are plain r²SCAN's. The spectrum is of independent electrons on a finer mesh, with the empty bands raised by HSE06's shift. Tauc's line is fitted where α is 30,000 to 200,000 per cm, and no gap is given where it ends well below the cells' lowest transitions. The index is at 633 nm, from ε∞ in a finite field, with that spectrum's dispersion.", "check_against_measurements": {"summary": "Against measurements on dense films and bulk glasses of oxides and oxynitrides, this method's mean error, and its root-mean-square error in a change, were: density 1% low and 5% (45 cases); Young's modulus 18% low and 21% (29 cases); index 1% high and 3% (34 cases); dielectric constant κ 3% low and 37% (76 cases); Tauc gap 13% low and 23% (31 cases, and 1 with no value). Over amorphous materials of all sorts, they were 1% high and 2% for 50 bond lengths, and 1% high and 13% for 53 coordination numbers. No formation energy or thermal conductivity was compared.", "properties": {"density": {"bar": "met", "least_change_taken_as_resolved": "12%"}, "Young's modulus": {"bar": "missed, with an error in a change of 21% (23% among films), against a bar of 11% and 64% for predicting no change", "least_change_taken_as_resolved": "26%"}, "refractive index": {"bar": "missed, with an error in a change of 4.1% among films, against a bar of 3.5% and 19% for predicting no change", "least_change_taken_as_resolved": "7%"}, "dielectric constant κ": {"bar": "missed, with an error in a change of 37% (45% among films), against a bar of 15% and 90% for predicting no change", "least_change_taken_as_resolved": "57%"}, "mean bond length": {"bar": "missed, with an error in a change of 2.7% among films, against a bar of 2% and 22% for predicting no change", "least_change_taken_as_resolved": "4%"}, "mean coordination number": {"bar": "missed, with an error in a change of 13% (15% among films), against a bar of 10% and 69% for predicting no change", "least_change_taken_as_resolved": "17%"}}}, "atoms_in_the_cell": {"Al": 14, "In": 14, "O": 60, "Sn": 9}, "density_g_per_cm3": 5.736, "youngs_modulus_gpa": 135.556, "mean_coordination": 5.432, "mean_bond_length_angstrom": 2.027, "formation_energy_ev_per_atom": -2.311, "bulk_modulus_gpa": 116.207, "shear_modulus_gpa": 51.914, "failures": [], "structure_from_the_learned_potential": {"cubic_cell_side_angstrom": 10.509, "positions_angstrom": {"Al": [[5.767, 7.06, 4.172], [5.438, 9.596, 3.091], [7.147, 2.306, 6.08], [6.085, 9.851, 5.815], [1.795, 8.057, 9.399], [1.792, 3.957, 2.735], [9.29, 1.208, 8.422], [0.58, 3.832, 9.511], [3.109, 5.539, 5.204], [4.185, 1.912, 2.16], [0.19, 5.651, 0.911], [7.025, 2.987, 8.874], [2.323, 3.458, 7.406], [8.178, 7.608, 6.208]], "In": [[1.688, 0.978, 10.0], [3.985, 2.55, 5.094], [7.713, 7.147, 1.634], [10.462, 2.018, 5.278], [8.7, 10.039, 3.688], [9.738, 9.528, 0.542], [0.403, 9.402, 6.292], [5.61, 5.359, 7.092], [7.927, 4.315, 4.153], [7.171, 9.179, 8.925], [0.183, 5.469, 6.61], [2.737, 7.314, 1.696], [1.891, 10.248, 3.216], [4.026, 3.724, 10.124]], "O": [[6.814, 6.732, 5.561], [7.519, 9.206, 6.715], [0.691, 3.796, 0.894], [5.624, 0.579, 1.928], [2.326, 2.955, 9.219], [10.238, 0.66, 7.022], [0.715, 0.728, 1.426], [4.231, 6.149, 3.861], [3.488, 8.079, 10.06], [1.51, 6.438, 5.238], [0.496, 2.898, 3.353], [1.26, 6.84, 0.1], [10.444, 2.157, 9.383], [3.198, 10.482, 8.98], [5.837, 0.272, 9.38], [9.775, 5.073, 9.927], [5.278, 2.76, 8.619], [3.068, 1.82, 6.837], [5.516, 3.244, 1.018], [1.402, 5.677, 2.446], [6.346, 8.092, 2.846], [6.437, 3.88, 5.731], [4.025, 6.674, 6.352], [3.31, 1.182, 3.546], [4.428, 5.377, 8.942], [1.314, 4.878, 8.236], [4.242, 5.957, 1.134], [7.891, 2.406, 10.236], [3.653, 4.287, 6.481], [0.852, 3.417, 6.365], [6.497, 7.175, 8.397], [9.531, 5.455, 4.818], [0.96, 9.478, 9.97], [9.534, 8.206, 5.104], [8.435, 2.31, 4.901], [5.968, 8.576, 0.213], [7.909, 2.03, 7.647], [6.622, 5.585, 3.136], [8.614, 7.837, 10.19], [8.295, 3.315, 2.276], [3.478, 1.156, 0.699], [1.296, 8.278, 2.868], [9.145, 8.616, 2.308], [9.159, 6.745, 7.428], [4.927, 8.782, 4.745], [1.733, 8.199, 7.607], [5.761, 1.172, 6.159], [3.227, 3.52, 1.749], [7.303, 4.597, 8.253], [6.882, 5.83, 0.238], [5.263, 2.866, 3.434], [2.208, 9.608, 5.306], [0.045, 0.182, 4.302], [8.617, 0.74, 1.833], [4.857, 9.558, 7.159], [2.765, 4.088, 4.19], [3.839, 9.212, 2.108], [6.776, 10.321, 4.214], [9.474, 6.073, 2.126], [8.798, 10.364, 9.372]], "Sn": [[9.994, 2.312, 1.744], [4.565, 0.975, 7.921], [0.083, 6.851, 3.697], [5.219, 6.816, 10.034], [7.03, 1.971, 1.415], [3.399, 8.489, 6.353], [4.423, 9.939, 0.157], [8.225, 6.109, 9.178], [4.906, 4.667, 2.552]]}}, "structure_relaxed_by_dft": {"cubic_cell_side_angstrom": 10.513, "positions_angstrom": {"Al": [[5.762, 7.074, 4.171], [5.439, 9.608, 3.093], [7.15, 2.305, 6.082], [6.09, 9.859, 5.812], [1.799, 8.049, 9.411], [1.796, 3.957, 2.717], [9.297, 1.204, 8.417], [0.583, 3.837, 9.52], [3.111, 5.558, 5.198], [4.195, 1.903, 2.148], [0.186, 5.658, 0.921], [7.03, 2.987, 8.881], [2.321, 3.462, 7.406], [8.181, 7.605, 6.203]], "In": [[1.689, 0.978, 10.001], [4.012, 2.547, 5.102], [7.711, 7.156, 1.629], [10.473, 2.015, 5.28], [8.698, 10.046, 3.689], [9.742, 9.528, 0.54], [0.4, 9.393, 6.301], [5.611, 5.36, 7.097], [7.915, 4.331, 4.155], [7.172, 9.175, 8.922], [0.177, 5.478, 6.619], [2.751, 7.31, 1.727], [1.891, 10.257, 3.219], [4.027, 3.721, 10.126]], "O": [[6.817, 6.729, 5.551], [7.525, 9.205, 6.707], [0.693, 3.805, 0.9], [5.628, 0.569, 1.918], [2.328, 2.951, 9.216], [10.249, 0.659, 7.021], [0.713, 0.741, 1.421], [4.197, 6.219, 3.836], [3.499, 8.075, 10.058], [1.508, 6.435, 5.239], [0.514, 2.899, 3.356], [1.264, 6.841, 0.116], [10.443, 2.166, 9.372], [3.202, 10.485, 8.982], [5.843, 0.269, 9.388], [9.782, 5.077, 9.938], [5.284, 2.758, 8.627], [3.074, 1.825, 6.84], [5.494, 3.211, 1.034], [1.393, 5.678, 2.454], [6.365, 8.109, 2.858], [6.422, 3.876, 5.74], [4.042, 6.677, 6.343], [3.326, 1.177, 3.551], [4.437, 5.37, 8.939], [1.31, 4.878, 8.241], [4.231, 5.935, 1.123], [7.897, 2.428, 10.253], [3.636, 4.297, 6.47], [0.864, 3.433, 6.341], [6.488, 7.171, 8.396], [9.519, 5.47, 4.832], [0.968, 9.476, 9.979], [9.538, 8.206, 5.106], [8.446, 2.326, 4.913], [5.978, 8.569, 0.217], [7.91, 2.027, 7.652], [6.582, 5.582, 3.141], [8.623, 7.834, 10.188], [8.299, 3.321, 2.293], [3.472, 1.135, 0.704], [1.296, 8.283, 2.878], [9.147, 8.624, 2.309], [9.154, 6.753, 7.435], [4.934, 8.795, 4.751], [1.736, 8.191, 7.615], [5.763, 1.171, 6.167], [3.216, 3.498, 1.727], [7.318, 4.593, 8.25], [6.882, 5.823, 0.238], [5.279, 2.855, 3.434], [2.204, 9.607, 5.31], [0.045, 0.184, 4.298], [8.618, 0.746, 1.84], [4.865, 9.56, 7.164], [2.848, 4.113, 4.133], [3.848, 9.207, 2.112], [6.774, 10.346, 4.213], [9.466, 6.075, 2.135], [8.797, 10.368, 9.376]], "Sn": [[9.997, 2.32, 1.748], [4.566, 0.972, 7.926], [0.076, 6.859, 3.703], [5.217, 6.81, 10.04], [7.034, 1.979, 1.425], [3.403, 8.492, 6.356], [4.433, 9.935, 0.158], [8.228, 6.106, 9.184], [4.857, 4.664, 2.583]]}}, "run_times": ["melt and quench on the learned potential PET-MAD-S 1.6 (with VASP's single points, to correct its pressure), 6 runs (97 to 100 atoms): 2,379 to 4,351 s each on 16 vCPUs (AMD EPYC, Intel Xeon).", "r²SCAN+rVV10 relaxation in VASP, 6 runs (97 to 100 atoms): 355 to 709 s each on 16 vCPUs (AMD EPYC, Intel Xeon).", "r²SCAN response to a field in VASP, 4 runs (100 atoms): 1,707 to 3,138 s each on 16 vCPUs (AMD EPYC).", "r²SCAN+rVV10 force constants in VASP, 4 runs (100 atoms): 747 to 1,174 s each on 16 vCPUs (AMD EPYC).", "r²SCAN+rVV10 elastic constants in VASP, 6 runs (97 to 100 atoms): 931 to 1,755 s each on 16 vCPUs (AMD EPYC, Intel Xeon).", "HSE06 levels in VASP, 4 runs (100 atoms): 103 to 471 s each on 16 vCPUs (AMD EPYC, Intel Xeon).", "r²SCAN optical spectrum in VASP, 4 runs (100 atoms): 827 to 2,564 s each on 16 vCPUs (AMD EPYC, Intel Xeon)."]}